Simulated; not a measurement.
{"material": "amorphous Sm₀.₉Sr₀.₁O₀.₈₈N₀.₃₈ on GaN", "family": "amorphous insulators on GaN and silicon carbide", "design": {"channel": "GaN", "host": "Sm", "guest": "Sr", "share": 0.1, "nitrogen": 0.3}, "what": "one periodic stack of partly crystallised Sm₀.₉Sr₀.₁O₀.₈₈N₀.₃₈ and GaN(0001), with two interfaces", "formula": "Ga120Sm42Sr5H18N140O47", "method": "Quenched from the melt with the learned potential PET-MAD, and partly relaxed in r²SCAN (our DFT code) with the channel's inner planes held. The barriers use this stack's line-up, HSE06 edges for the channel, and dielectric-dependent PBE0 edges for the vibrating glass. The channel is two mirrored halves, whose backs are capped with hydrogen and face each other across a gap.", "check_against_measurements": {"summary": "Barriers for holes were compared with 18 photoemission values from three groups, mostly of simple oxides on GaN. A change of insulator within one group's values was 0.63 eV off, against 1.03 eV for predicting no change, but among the metal oxides alone it was hardly better than predicting no change. Barriers for electrons failed the same check (1.6 eV off, no better than no change), and oxynitrides, the interface's own dipole and the other properties are unchecked.", "properties": {"barrier for holes": {"bar": "missed, with an error in a change of 0.63 eV, where 0.5 was allowed and predicting no change gives 1.03", "least_change_taken_as_resolved": "0.65 eV"}}, "failed": {"barrier for electrons": "an error in a change of 1.63 eV, against a bar of 0.50 and 1.60 for predicting no change"}}, "known_limit": "Against 12 measured cases on GaN and SiC, ten of this method's conduction edges were within about 0.8 eV, as often high as low. MgO's was about 3 eV too low, and that of an oxide of Al and Ti 1.5 eV too high. So a change in the barrier for electrons between insulators was no better than predicting none. Where our DFT code holds a lanthanide's 4f shell in the core, it uses pslibrary's PAW files with an added f projector. That projector was set by agreement with VASP, so a repeat in VASP isn't wholly independent.", "caveats": ["The learned potential treated Sm as Y. DFT has Sm with its 4f shell in the core, so the edges leave out any 4f levels.", "By our own rule, a cell is partly crystallised if its cations' strongest Bragg peak is over half a perfect crystal's. Glassy ones have 0.15 to 0.4 of it, and some lie between.", "The hybrid's gaps of these glasses can miss those of real films by about 2 eV either way. Silica's is 9.9 eV against a measured 8.9 (Afanas'ev and Stesmans, 2000), and MgO's barriers on GaN are 2.3 eV for holes and 0.1 for electrons, against a measured 1.2 and 2.8 (Supardan and colleagues, 2019)."], "caution": "Some of these results are doubtful; see the notes after them.", "quench_ps": 13.8, "partly_crystallised": true, "strongest_bragg_peak_of_the_cations": 0.507, "barriers_ev": {"electrons": 0.897, "holes": -0.914}, "r2scan_gap_at_one_k_point_ev": 0.992, "largest_force_left_ev_angstrom": 0.242, "structure_from_learned_potential": {"lattice_angstrom": [[9.567, 5.524, 0.0], [-9.567, 5.524, 0.0], [0.0, 0.0, 48.155]], "sites_fractional": [["Ga", 0.0057, 0.5071, 0.5844], ["Ga", 0.1738, 0.8357, 0.576], ["Ga", 0.005, 0.006, 0.5825], ["Ga", 0.157, 0.3267, 0.5846], ["Ga", 0.3415, 0.6649, 0.5862], ["Ga", 0.3432, 0.1832, 0.5859], ["Ga", 0.4982, 0.498, 0.574], ["Ga", 0.6662, 0.8525, 0.5835], ["Ga", 0.5191, 0.9967, 0.5828], ["Ga", 0.674, 0.3339, 0.5829], ["Ga", 0.833, 0.6693, 0.5836], ["Ga", 0.8184, 0.1541, 0.5791], ["N", 0.1763, 0.6684, 0.5698], ["N", 0.3448, 0.0065, 0.5733], ["N", 0.1712, 0.1698, 0.5695], ["N", 0.3263, 0.4941, 0.5702], ["N", 0.4932, 0.8244, 0.5676], ["N", 0.5108, 0.3376, 0.5676], ["N", 0.6653, 0.6757, 0.5714], ["N", 0.8384, 0.9993, 0.5675], ["N", 0.6634, 0.1678, 0.5667], ["N", 0.8383, 0.506, 0.5699], ["N", 0.0039, 0.8357, 0.57], ["N", 0.9913, 0.3307, 0.5707], ["Ga", 0.1681, 0.6649, 0.5285], ["Ga", 0.3375, 0.0035, 0.5291], ["Ga", 0.1675, 0.1676, 0.5292], ["Ga", 0.3297, 0.4995, 0.5284], ["Ga", 0.4985, 0.8315, 0.5281], ["Ga", 0.5014, 0.3314, 0.5275], ["Ga", 0.6687, 0.6703, 0.5285], ["Ga", 0.8341, 0.9997, 0.5276], ["Ga", 0.6662, 0.1673, 0.5272], ["Ga", 0.834, 0.5002, 0.5293], ["Ga", 0.999, 0.8339, 0.5283], ["Ga", 0.999, 0.3333, 0.5292], ["N", 0.0, 0.5, 0.5154], ["N", 0.1667, 0.8333, 0.5154], ["N", 0.0, 0.0, 0.5154], ["N", 0.1667, 0.3333, 0.5154], ["N", 0.3333, 0.6667, 0.5154], ["N", 0.3333, 0.1667, 0.5154], ["N", 0.5, 0.5, 0.5154], ["N", 0.6667, 0.8333, 0.5154], ["N", 0.5, 0.0, 0.5154], ["N", 0.6667, 0.3333, 0.5154], ["N", 0.8333, 0.6667, 0.5154], ["N", 0.8333, 0.1667, 0.5154], ["Ga", 0.0, 0.5, 0.4748], ["Ga", 0.1667, 0.8333, 0.4748], ["Ga", 0.0, 0.0, 0.4748], ["Ga", 0.1667, 0.3333, 0.4748], ["Ga", 0.3333, 0.6667, 0.4748], ["Ga", 0.3333, 0.1667, 0.4748], ["Ga", 0.5, 0.5, 0.4748], ["Ga", 0.6667, 0.8333, 0.4748], ["Ga", 0.5, 0.0, 0.4748], ["Ga", 0.6667, 0.3333, 0.4748], ["Ga", 0.8333, 0.6667, 0.4748], ["Ga", 0.8333, 0.1667, 0.4748], ["N", 0.1667, 0.6667, 0.4615], ["N", 0.3333, 1.0, 0.4615], ["N", 0.1667, 0.1667, 0.4615], ["N", 0.3333, 0.5, 0.4615], ["N", 0.5, 0.8333, 0.4615], ["N", 0.5, 0.3333, 0.4615], ["N", 0.6667, 0.6667, 0.4615], ["N", 0.8333, 1.0, 0.4615], ["N", 0.6667, 0.1667, 0.4615], ["N", 0.8333, 0.5, 0.4615], ["N", 0.0, 0.8333, 0.4615], ["N", 1.0, 0.3333, 0.4615], ["Ga", 0.1667, 0.6667, 0.4209], ["Ga", 0.3333, 1.0, 0.4209], ["Ga", 0.1667, 0.1667, 0.4209], ["Ga", 0.3333, 0.5, 0.4209], ["Ga", 0.5, 0.8333, 0.4209], ["Ga", 0.5, 0.3333, 0.4209], ["Ga", 0.6667, 0.6667, 0.4209], ["Ga", 0.8333, 1.0, 0.4209], ["Ga", 0.6667, 0.1667, 0.4209], ["Ga", 0.8333, 0.5, 0.4209], ["Ga", 0.0, 0.8333, 0.4209], ["Ga", 1.0, 0.3333, 0.4209], ["N", 0.0, 0.5, 0.4076], ["N", 0.1667, 0.8333, 0.4076], ["N", 0.0, 0.0, 0.4076], ["N", 0.1667, 0.3333, 0.4076], ["N", 0.3333, 0.6667, 0.4076], ["N", 0.3333, 0.1667, 0.4076], ["N", 0.5, 0.5, 0.4076], ["N", 0.6667, 0.8333, 0.4076], ["N", 0.5, 0.0, 0.4076], ["N", 0.6667, 0.3333, 0.4076], ["N", 0.8333, 0.6667, 0.4076], ["N", 0.8333, 0.1667, 0.4076], ["Ga", 0.0, 0.5, 0.3669], ["Ga", 0.1667, 0.8333, 0.3669], ["Ga", 0.0, 0.0, 0.3669], ["Ga", 0.1667, 0.3333, 0.3669], ["Ga", 0.3333, 0.6667, 0.3669], ["Ga", 0.3333, 0.1667, 0.3669], ["Ga", 0.5, 0.5, 0.3669], ["Ga", 0.6667, 0.8333, 0.3669], ["Ga", 0.5, 0.0, 0.3669], ["Ga", 0.6667, 0.3333, 0.3669], ["Ga", 0.8333, 0.6667, 0.3669], ["Ga", 0.8333, 0.1667, 0.3669], ["N", 0.1667, 0.6667, 0.3536], ["N", 0.3333, 1.0, 0.3536], ["N", 0.1667, 0.1667, 0.3536], ["N", 0.3333, 0.5, 0.3536], ["N", 0.5, 0.8333, 0.3536], ["N", 0.5, 0.3333, 0.3536], ["N", 0.6667, 0.6667, 0.3536], ["N", 0.8333, 1.0, 0.3536], ["N", 0.6667, 0.1667, 0.3536], ["N", 0.8333, 0.5, 0.3536], ["N", 0.0, 0.8333, 0.3536], ["N", 1.0, 0.3333, 0.3536], ["H", 0.3333, 1.0, 0.3324], ["H", 0.1667, 0.1667, 0.3324], ["H", 0.3333, 0.5, 0.3324], ["H", 0.5, 0.8333, 0.3324], ["H", 0.6667, 0.6667, 0.3324], ["H", 0.6667, 0.1667, 0.3324], ["H", 0.8333, 0.5, 0.3324], ["H", 0.0, 0.8333, 0.3324], ["H", 1.0, 0.3333, 0.3324], ["Ga", 0.0074, 0.499, 0.002], ["Ga", 0.1592, 0.8251, 0.9956], ["Ga", 0.0181, 0.012, 0.9953], ["Ga", 0.1669, 0.3513, 0.9997], ["Ga", 0.3113, 0.6448, 0.9994], ["Ga", 0.3315, 0.1672, 0.0076], ["Ga", 0.4952, 0.4922, 0.9998], ["Ga", 0.6654, 0.8294, 0.0085], ["Ga", 0.4983, 0.0056, 0.9987], ["Ga", 0.6878, 0.3471, 0.9983], ["Ga", 0.8386, 0.6795, 0.9975], ["Ga", 0.8289, 0.1593, 0.0001], ["N", 0.1671, 0.6706, 0.0148], ["N", 0.3269, 0.9954, 0.0125], ["N", 0.1704, 0.1815, 0.0138], ["N", 0.3395, 0.501, 0.0153], ["N", 0.4924, 0.828, 0.0096], ["N", 0.5077, 0.3315, 0.0127], ["N", 0.6635, 0.6599, 0.0133], ["N", 0.8382, 0.9963, 0.0127], ["N", 0.6664, 0.1674, 0.013], ["N", 0.8461, 0.5165, 0.014], ["N", 0.0046, 0.8423, 0.0119], ["N", 0.991, 0.3253, 0.0146], ["Ga", 0.1663, 0.6678, 0.0545], ["Ga", 0.3314, 0.9966, 0.054], ["Ga", 0.1647, 0.1683, 0.0545], ["Ga", 0.334, 0.4998, 0.0548], ["Ga", 0.4963, 0.8323, 0.054], ["Ga", 0.5031, 0.3346, 0.0543], ["Ga", 0.667, 0.6631, 0.0546], ["Ga", 0.8374, 0.0024, 0.0542], ["Ga", 0.6672, 0.1677, 0.0535], ["Ga", 0.8354, 0.5028, 0.0539], ["Ga", 0.0009, 0.8344, 0.0524], ["Ga", 0.9989, 0.3325, 0.0546], ["N", 0.0, 0.5, 0.0672], ["N", 0.1667, 0.8333, 0.0672], ["N", 0.0, 0.0, 0.0672], ["N", 0.1667, 0.3333, 0.0672], ["N", 0.3333, 0.6667, 0.0672], ["N", 0.3333, 0.1667, 0.0672], ["N", 0.5, 0.5, 0.0672], ["N", 0.6667, 0.8333, 0.0672], ["N", 0.5, 0.0, 0.0672], ["N", 0.6667, 0.3333, 0.0672], ["N", 0.8333, 0.6667, 0.0672], ["N", 0.8333, 0.1667, 0.0672], ["Ga", 0.0, 0.5, 0.1079], ["Ga", 0.1667, 0.8333, 0.1079], ["Ga", 0.0, 0.0, 0.1079], ["Ga", 0.1667, 0.3333, 0.1079], ["Ga", 0.3333, 0.6667, 0.1079], ["Ga", 0.3333, 0.1667, 0.1079], ["Ga", 0.5, 0.5, 0.1079], ["Ga", 0.6667, 0.8333, 0.1079], ["Ga", 0.5, 0.0, 0.1079], ["Ga", 0.6667, 0.3333, 0.1079], ["Ga", 0.8333, 0.6667, 0.1079], ["Ga", 0.8333, 0.1667, 0.1079], ["N", 0.1667, 0.6667, 0.1212], ["N", 0.3333, 1.0, 0.1212], ["N", 0.1667, 0.1667, 0.1212], ["N", 0.3333, 0.5, 0.1212], ["N", 0.5, 0.8333, 0.1212], ["N", 0.5, 0.3333, 0.1212], ["N", 0.6667, 0.6667, 0.1212], ["N", 0.8333, 1.0, 0.1212], ["N", 0.6667, 0.1667, 0.1212], ["N", 0.8333, 0.5, 0.1212], ["N", 0.0, 0.8333, 0.1212], ["N", 1.0, 0.3333, 0.1212], ["Ga", 0.1667, 0.6667, 0.1618], ["Ga", 0.3333, 1.0, 0.1618], ["Ga", 0.1667, 0.1667, 0.1618], ["Ga", 0.3333, 0.5, 0.1618], ["Ga", 0.5, 0.8333, 0.1618], ["Ga", 0.5, 0.3333, 0.1618], ["Ga", 0.6667, 0.6667, 0.1618], ["Ga", 0.8333, 1.0, 0.1618], ["Ga", 0.6667, 0.1667, 0.1618], ["Ga", 0.8333, 0.5, 0.1618], ["Ga", 0.0, 0.8333, 0.1618], ["Ga", 1.0, 0.3333, 0.1618], ["N", 0.0, 0.5, 0.1751], ["N", 0.1667, 0.8333, 0.1751], ["N", 0.0, 0.0, 0.1751], ["N", 0.1667, 0.3333, 0.1751], ["N", 0.3333, 0.6667, 0.1751], ["N", 0.3333, 0.1667, 0.1751], ["N", 0.5, 0.5, 0.1751], ["N", 0.6667, 0.8333, 0.1751], ["N", 0.5, 0.0, 0.1751], ["N", 0.6667, 0.3333, 0.1751], ["N", 0.8333, 0.6667, 0.1751], ["N", 0.8333, 0.1667, 0.1751], ["Ga", 0.0, 0.5, 0.2157], ["Ga", 0.1667, 0.8333, 0.2157], ["Ga", 0.0, 0.0, 0.2157], ["Ga", 0.1667, 0.3333, 0.2157], ["Ga", 0.3333, 0.6667, 0.2157], ["Ga", 0.3333, 0.1667, 0.2157], ["Ga", 0.5, 0.5, 0.2157], ["Ga", 0.6667, 0.8333, 0.2157], ["Ga", 0.5, 0.0, 0.2157], ["Ga", 0.6667, 0.3333, 0.2157], ["Ga", 0.8333, 0.6667, 0.2157], ["Ga", 0.8333, 0.1667, 0.2157], ["N", 0.1667, 0.6667, 0.229], ["N", 0.3333, 1.0, 0.229], ["N", 0.1667, 0.1667, 0.229], ["N", 0.3333, 0.5, 0.229], ["N", 0.5, 0.8333, 0.229], ["N", 0.5, 0.3333, 0.229], ["N", 0.6667, 0.6667, 0.229], ["N", 0.8333, 1.0, 0.229], ["N", 0.6667, 0.1667, 0.229], ["N", 0.8333, 0.5, 0.229], ["N", 0.0, 0.8333, 0.229], ["N", 1.0, 0.3333, 0.229], ["H", 0.3333, 1.0, 0.2502], ["H", 0.1667, 0.1667, 0.2502], ["H", 0.3333, 0.5, 0.2502], ["H", 0.5, 0.8333, 0.2502], ["H", 0.6667, 0.6667, 0.2502], ["H", 0.6667, 0.1667, 0.2502], ["H", 0.8333, 0.5, 0.2502], ["H", 0.0, 0.8333, 0.2502], ["H", 1.0, 0.3333, 0.2502], ["O", 0.3822, 0.657, 0.6241], ["O", 0.3748, 0.1035, 0.8043], ["O", 0.715, 0.7847, 0.6689], ["N", 0.3757, 0.2494, 0.6219], ["O", 0.1411, 0.8244, 0.8265], ["Sm", 0.334, 0.4722, 0.7118], ["O", 0.0666, 0.4047, 0.803], ["Sm", 0.1833, 0.0546, 0.7096], ["O", 0.5913, 0.0053, 0.9083], ["O", 0.2411, 0.6884, 0.7925], ["N", 0.9102, 0.2291, 0.7363], ["O", 0.9947, 0.0214, 0.6202], ["O", 0.7923, 0.4796, 0.7252], ["Sm", 0.7899, 0.086, 0.8802], ["O", 0.3245, 0.2766, 0.7215], ["O", 0.3286, 0.51, 0.8561], ["Sm", 0.746, 0.8894, 0.8106], ["Sm", 0.1749, 0.5013, 0.65], ["Sm", 0.6937, 0.2048, 0.9378], ["O", 0.3018, 0.4098, 0.6667], ["O", 0.535, 0.4249, 0.789], ["O", 0.9795, 0.6786, 0.7701], ["N", 0.0896, 0.0642, 0.9586], ["Sm", 0.5858, 0.3272, 0.8233], ["O", 0.6618, 0.4608, 0.6715], ["Sm", 0.2536, 0.6994, 0.745], ["O", 0.0128, 0.5355, 0.8563], ["Sm", 0.3373, 0.8594, 0.9316], ["Sm", 0.5495, 0.3368, 0.7092], ["O", 0.6782, 0.0315, 0.6823], ["Sm", 0.0079, 0.1913, 0.935], ["O", 0.1411, 0.0947, 0.7556], ["O", 0.2373, 0.8842, 0.7203], ["N", 0.2864, 0.4974, 0.7577], ["O", 0.7128, 0.873, 0.8584], ["N", 0.5653, 0.6326, 0.9073], ["Sm", 0.4813, 0.0006, 0.7117], ["Sm", 0.8441, 0.4976, 0.6449], ["O", 0.82, 0.6677, 0.6214], ["O", 0.9265, 0.8819, 0.7201], ["O", 0.3839, 0.2169, 0.8575], ["Sm", 0.5599, 0.8489, 0.6527], ["N", 0.75, 0.7527, 0.7764], ["Sm", 0.0252, 0.5959, 0.8065], ["Sm", 0.4747, 0.7451, 0.8633], ["N", 0.6701, 0.512, 0.8575], ["N", 0.9127, 0.3211, 0.9116], ["O", 0.8177, 0.1259, 0.9622], ["Sr", 0.4866, 0.1279, 0.6438], ["Sm", 0.2995, 0.5162, 0.8064], ["O", 0.9806, 0.2234, 0.8573], ["O", 0.2403, 0.2795, 0.8023], ["Sm", 0.1456, 0.7712, 0.87], ["Sm", 0.0195, 0.5412, 0.937], ["Sm", 0.1784, 0.7846, 0.6802], ["O", 0.2772, 0.9839, 0.9096], ["O", 0.4956, 0.024, 0.9609], ["Sm", 0.3439, 0.5331, 0.9326], ["Sr", 0.8661, 0.166, 0.6442], ["O", 0.149, 0.9702, 0.6654], ["O", 0.5726, 0.3074, 0.9112], ["Sm", 0.1896, 0.0969, 0.8264], ["N", 0.5645, 0.5576, 0.7237], ["N", 0.1695, 0.4892, 0.9709], ["N", 0.6546, 0.9878, 0.6117], ["N", 0.7848, 0.3871, 0.7972], ["O", 0.1138, 0.3175, 0.6222], ["O", 0.3951, 0.8811, 0.6664], ["O", 0.0013, 0.1051, 0.6786], ["O", 0.9487, 0.6844, 0.6735], ["Sm", 0.9273, 0.8549, 0.6506], ["O", 0.7036, 0.3113, 0.6196], ["Sm", 0.4764, 0.0937, 0.878], ["Sm", 0.3628, 0.8923, 0.8124], ["O", 0.9777, 0.9816, 0.8086], ["Sm", 0.7256, 0.2069, 0.7636], ["Sm", 0.9779, 0.8758, 0.7677], ["O", 0.8731, 0.5998, 0.9132], ["Sm", 0.7417, 0.5339, 0.7674], ["N", 0.3797, 0.8791, 0.8583], ["Sm", 0.7706, 0.6613, 0.702], ["Sm", 0.8646, 0.263, 0.8236], ["Sm", 0.0953, 0.2747, 0.7666], ["Sm", 0.8415, 0.0282, 0.7093], ["O", 0.0025, 0.8408, 0.8849], ["N", 0.1798, 0.5846, 0.6996], ["N", 0.6894, 0.2174, 0.8565], ["Sm", 0.0182, 0.8624, 0.9319], ["O", 0.4185, 0.1402, 0.6884], ["Sr", 0.6874, 0.8721, 0.9398], ["N", 0.229, 0.6354, 0.9102], ["Sr", 0.3337, 0.1965, 0.936], ["Sr", 0.521, 0.5001, 0.6407], ["Sm", 0.6764, 0.5214, 0.9381], ["Sm", 0.1152, 0.4231, 0.8778], ["Sm", 0.7767, 0.729, 0.8777], ["O", 0.2317, 0.3351, 0.9123], ["O", 0.8124, 0.7318, 0.9608], ["Sm", 0.1869, 0.1897, 0.6465], ["O", 0.8786, 0.9996, 0.9124], ["N", 0.7607, 0.4007, 0.9621], ["Sm", 0.9521, 0.4238, 0.71], ["N", 0.5375, 0.1871, 0.7438], ["O", 0.9353, 0.3802, 0.6668], ["N", 0.4788, 0.8342, 0.7407], ["O", 0.7453, 0.0799, 0.7977], ["O", 0.4943, 0.7417, 0.8165], ["Sm", 0.5408, 0.6815, 0.7576], ["Sm", 0.3759, 0.2333, 0.7675], ["Sm", 0.7974, 0.4255, 0.8794], ["O", 0.046, 0.5568, 0.6212], ["O", 0.4676, 0.462, 0.9617], ["N", 0.1362, 0.7743, 0.9574], ["Sm", 0.4592, 0.4247, 0.8765]]}, "structure_after_r2scan": {"lattice_angstrom": [[9.567, 5.524, 0.0], [-9.567, 5.524, 0.0], [0.0, 0.0, 48.155]], "sites_fractional": [["Ga", 0.0048, 0.5056, 0.5836], ["Ga", 0.1701, 0.8304, 0.5777], ["Ga", 0.0033, 0.0053, 0.581], ["Ga", 0.1554, 0.3281, 0.5839], ["Ga", 0.3427, 0.6624, 0.5847], ["Ga", 0.3462, 0.1868, 0.5835], ["Ga", 0.4812, 0.4673, 0.5832], ["Ga", 0.6645, 0.845, 0.5825], ["Ga", 0.5192, 0.9957, 0.5827], ["Ga", 0.6783, 0.33, 0.5814], ["Ga", 0.8252, 0.6658, 0.5832], ["Ga", 0.8128, 0.1457, 0.5802], ["N", 0.1769, 0.6673, 0.5689], ["N", 0.3416, 0.0046, 0.5744], ["N", 0.1712, 0.1697, 0.5688], ["N", 0.3261, 0.4908, 0.5699], ["N", 0.4934, 0.8246, 0.5672], ["N", 0.5157, 0.3314, 0.5658], ["N", 0.6533, 0.6626, 0.572], ["N", 0.8361, 0.9942, 0.5665], ["N", 0.6628, 0.1628, 0.5656], ["N", 0.8389, 0.5067, 0.5694], ["N", 0.0018, 0.8328, 0.5702], ["N", 0.9869, 0.3267, 0.5704], ["Ga", 0.1685, 0.665, 0.5285], ["Ga", 0.3371, 0.0032, 0.5295], ["Ga", 0.1675, 0.1681, 0.5288], ["Ga", 0.3325, 0.499, 0.5294], ["Ga", 0.4987, 0.8317, 0.528], ["Ga", 0.5025, 0.334, 0.5273], ["Ga", 0.6632, 0.6657, 0.5303], ["Ga", 0.8333, 0.9992, 0.5273], ["Ga", 0.6663, 0.167, 0.5269], ["Ga", 0.8338, 0.5007, 0.5292], ["Ga", 0.9984, 0.833, 0.5287], ["Ga", 0.998, 0.3323, 0.5295], ["N", 0.0, 0.5, 0.5154], ["N", 0.1667, 0.8333, 0.5154], ["N", 0.0, 0.0, 0.5154], ["N", 0.1667, 0.3333, 0.5154], ["N", 0.3333, 0.6667, 0.5154], ["N", 0.3333, 0.1667, 0.5154], ["N", 0.5, 0.5, 0.5154], ["N", 0.6667, 0.8333, 0.5154], ["N", 0.5, 0.0, 0.5154], ["N", 0.6667, 0.3333, 0.5154], ["N", 0.8333, 0.6667, 0.5154], ["N", 0.8333, 0.1667, 0.5154], ["Ga", 0.0, 0.5, 0.4748], ["Ga", 0.1667, 0.8333, 0.4748], ["Ga", 0.0, 0.0, 0.4748], ["Ga", 0.1667, 0.3333, 0.4748], ["Ga", 0.3333, 0.6667, 0.4748], ["Ga", 0.3333, 0.1667, 0.4748], ["Ga", 0.5, 0.5, 0.4748], ["Ga", 0.6667, 0.8333, 0.4748], ["Ga", 0.5, 0.0, 0.4748], ["Ga", 0.6667, 0.3333, 0.4748], ["Ga", 0.8333, 0.6667, 0.4748], ["Ga", 0.8333, 0.1667, 0.4748], ["N", 0.1667, 0.6667, 0.4615], ["N", 0.3333, 1.0, 0.4615], ["N", 0.1667, 0.1667, 0.4615], ["N", 0.3333, 0.5, 0.4615], ["N", 0.5, 0.8333, 0.4615], ["N", 0.5, 0.3333, 0.4615], ["N", 0.6667, 0.6667, 0.4615], ["N", 0.8333, 1.0, 0.4615], ["N", 0.6667, 0.1667, 0.4615], ["N", 0.8333, 0.5, 0.4615], ["N", 0.0, 0.8333, 0.4615], ["N", 1.0, 0.3333, 0.4615], ["Ga", 0.1667, 0.6667, 0.4209], ["Ga", 0.3333, 1.0, 0.4209], ["Ga", 0.1667, 0.1667, 0.4209], ["Ga", 0.3333, 0.5, 0.4209], ["Ga", 0.5, 0.8333, 0.4209], ["Ga", 0.5, 0.3333, 0.4209], ["Ga", 0.6667, 0.6667, 0.4209], ["Ga", 0.8333, 1.0, 0.4209], ["Ga", 0.6667, 0.1667, 0.4209], ["Ga", 0.8333, 0.5, 0.4209], ["Ga", 0.0, 0.8333, 0.4209], ["Ga", 1.0, 0.3333, 0.4209], ["N", 0.0, 0.5, 0.4076], ["N", 0.1667, 0.8333, 0.4076], ["N", 0.0, 0.0, 0.4076], ["N", 0.1667, 0.3333, 0.4076], ["N", 0.3333, 0.6667, 0.4076], ["N", 0.3333, 0.1667, 0.4076], ["N", 0.5, 0.5, 0.4076], ["N", 0.6667, 0.8333, 0.4076], ["N", 0.5, 0.0, 0.4076], ["N", 0.6667, 0.3333, 0.4076], ["N", 0.8333, 0.6667, 0.4076], ["N", 0.8333, 0.1667, 0.4076], ["Ga", 0.0, 0.5, 0.3669], ["Ga", 0.1667, 0.8333, 0.3669], ["Ga", 0.0, 0.0, 0.3669], ["Ga", 0.1667, 0.3333, 0.3669], ["Ga", 0.3333, 0.6667, 0.3669], ["Ga", 0.3333, 0.1667, 0.3669], ["Ga", 0.5, 0.5, 0.3669], ["Ga", 0.6667, 0.8333, 0.3669], ["Ga", 0.5, 0.0, 0.3669], ["Ga", 0.6667, 0.3333, 0.3669], ["Ga", 0.8333, 0.6667, 0.3669], ["Ga", 0.8333, 0.1667, 0.3669], ["N", 0.1667, 0.6667, 0.3536], ["N", 0.3333, 1.0, 0.3536], ["N", 0.1667, 0.1667, 0.3536], ["N", 0.3333, 0.5, 0.3536], ["N", 0.5, 0.8333, 0.3536], ["N", 0.5, 0.3333, 0.3536], ["N", 0.6667, 0.6667, 0.3536], ["N", 0.8333, 1.0, 0.3536], ["N", 0.6667, 0.1667, 0.3536], ["N", 0.8333, 0.5, 0.3536], ["N", 0.0, 0.8333, 0.3536], ["N", 1.0, 0.3333, 0.3536], ["H", 0.3333, 1.0, 0.3324], ["H", 0.1667, 0.1667, 0.3324], ["H", 0.3333, 0.5, 0.3324], ["H", 0.5, 0.8333, 0.3324], ["H", 0.6667, 0.6667, 0.3324], ["H", 0.6667, 0.1667, 0.3324], ["H", 0.8333, 0.5, 0.3324], ["H", 0.0, 0.8333, 0.3324], ["H", 1.0, 0.3333, 0.3324], ["Ga", 0.9696, 0.4875, 0.0], ["Ga", 0.1653, 0.8235, 0.9964], ["Ga", 0.0217, 0.0112, 0.9981], ["Ga", 0.1675, 0.352, 0.0014], ["Ga", 0.2983, 0.6322, 0.9971], ["Ga", 0.3033, 0.1527, 0.9997], ["Ga", 0.4968, 0.4892, 0.0008], ["Ga", 0.6581, 0.8302, 0.0088], ["Ga", 0.4965, 0.016, 0.999], ["Ga", 0.6835, 0.3447, 0.9994], ["Ga", 0.8393, 0.6867, 0.0006], ["Ga", 0.8348, 0.1607, 0.0015], ["N", 0.1507, 0.6526, 0.0132], ["N", 0.3242, 0.9961, 0.013], ["N", 0.1617, 0.1829, 0.0163], ["N", 0.3422, 0.5035, 0.0158], ["N", 0.4867, 0.8309, 0.0079], ["N", 0.4962, 0.3192, 0.0113], ["N", 0.661, 0.6637, 0.0139], ["N", 0.8365, 0.9924, 0.0133], ["N", 0.6704, 0.1687, 0.0135], ["N", 0.8259, 0.5163, 0.0166], ["N", 0.01, 0.8424, 0.0133], ["N", 0.991, 0.3324, 0.0145], ["Ga", 0.1637, 0.6651, 0.0532], ["Ga", 0.3304, 0.9991, 0.0532], ["Ga", 0.1664, 0.1689, 0.0551], ["Ga", 0.3345, 0.5003, 0.0549], ["Ga", 0.4942, 0.8324, 0.0537], ["Ga", 0.4993, 0.3297, 0.0527], ["Ga", 0.6665, 0.663, 0.0547], ["Ga", 0.8375, 0.0017, 0.0544], ["Ga", 0.6674, 0.1678, 0.0537], ["Ga", 0.8332, 0.502, 0.0552], ["Ga", 0.0023, 0.8347, 0.0533], ["Ga", 0.9996, 0.3341, 0.0543], ["N", 0.0, 0.5, 0.0672], ["N", 0.1667, 0.8333, 0.0672], ["N", 0.0, 0.0, 0.0672], ["N", 0.1667, 0.3333, 0.0672], ["N", 0.3333, 0.6667, 0.0672], ["N", 0.3333, 0.1667, 0.0672], ["N", 0.5, 0.5, 0.0672], ["N", 0.6667, 0.8333, 0.0672], ["N", 0.5, 0.0, 0.0672], ["N", 0.6667, 0.3333, 0.0672], ["N", 0.8333, 0.6667, 0.0672], ["N", 0.8333, 0.1667, 0.0672], ["Ga", 0.0, 0.5, 0.1079], ["Ga", 0.1667, 0.8333, 0.1079], ["Ga", 0.0, 0.0, 0.1079], ["Ga", 0.1667, 0.3333, 0.1079], ["Ga", 0.3333, 0.6667, 0.1079], ["Ga", 0.3333, 0.1667, 0.1079], ["Ga", 0.5, 0.5, 0.1079], ["Ga", 0.6667, 0.8333, 0.1079], ["Ga", 0.5, 0.0, 0.1079], ["Ga", 0.6667, 0.3333, 0.1079], ["Ga", 0.8333, 0.6667, 0.1079], ["Ga", 0.8333, 0.1667, 0.1079], ["N", 0.1667, 0.6667, 0.1212], ["N", 0.3333, 1.0, 0.1212], ["N", 0.1667, 0.1667, 0.1212], ["N", 0.3333, 0.5, 0.1212], ["N", 0.5, 0.8333, 0.1212], ["N", 0.5, 0.3333, 0.1212], ["N", 0.6667, 0.6667, 0.1212], ["N", 0.8333, 1.0, 0.1212], ["N", 0.6667, 0.1667, 0.1212], ["N", 0.8333, 0.5, 0.1212], ["N", 0.0, 0.8333, 0.1212], ["N", 1.0, 0.3333, 0.1212], ["Ga", 0.1667, 0.6667, 0.1618], ["Ga", 0.3333, 1.0, 0.1618], ["Ga", 0.1667, 0.1667, 0.1618], ["Ga", 0.3333, 0.5, 0.1618], ["Ga", 0.5, 0.8333, 0.1618], ["Ga", 0.5, 0.3333, 0.1618], ["Ga", 0.6667, 0.6667, 0.1618], ["Ga", 0.8333, 1.0, 0.1618], ["Ga", 0.6667, 0.1667, 0.1618], ["Ga", 0.8333, 0.5, 0.1618], ["Ga", 0.0, 0.8333, 0.1618], ["Ga", 1.0, 0.3333, 0.1618], ["N", 0.0, 0.5, 0.1751], ["N", 0.1667, 0.8333, 0.1751], ["N", 0.0, 0.0, 0.1751], ["N", 0.1667, 0.3333, 0.1751], ["N", 0.3333, 0.6667, 0.1751], ["N", 0.3333, 0.1667, 0.1751], ["N", 0.5, 0.5, 0.1751], ["N", 0.6667, 0.8333, 0.1751], ["N", 0.5, 0.0, 0.1751], ["N", 0.6667, 0.3333, 0.1751], ["N", 0.8333, 0.6667, 0.1751], ["N", 0.8333, 0.1667, 0.1751], ["Ga", 0.0, 0.5, 0.2157], ["Ga", 0.1667, 0.8333, 0.2157], ["Ga", 0.0, 0.0, 0.2157], ["Ga", 0.1667, 0.3333, 0.2157], ["Ga", 0.3333, 0.6667, 0.2157], ["Ga", 0.3333, 0.1667, 0.2157], ["Ga", 0.5, 0.5, 0.2157], ["Ga", 0.6667, 0.8333, 0.2157], ["Ga", 0.5, 0.0, 0.2157], ["Ga", 0.6667, 0.3333, 0.2157], ["Ga", 0.8333, 0.6667, 0.2157], ["Ga", 0.8333, 0.1667, 0.2157], ["N", 0.1667, 0.6667, 0.229], ["N", 0.3333, 1.0, 0.229], ["N", 0.1667, 0.1667, 0.229], ["N", 0.3333, 0.5, 0.229], ["N", 0.5, 0.8333, 0.229], ["N", 0.5, 0.3333, 0.229], ["N", 0.6667, 0.6667, 0.229], ["N", 0.8333, 1.0, 0.229], ["N", 0.6667, 0.1667, 0.229], ["N", 0.8333, 0.5, 0.229], ["N", 0.0, 0.8333, 0.229], ["N", 1.0, 0.3333, 0.229], ["H", 0.3333, 1.0, 0.2502], ["H", 0.1667, 0.1667, 0.2502], ["H", 0.3333, 0.5, 0.2502], ["H", 0.5, 0.8333, 0.2502], ["H", 0.6667, 0.6667, 0.2502], ["H", 0.6667, 0.1667, 0.2502], ["H", 0.8333, 0.5, 0.2502], ["H", 0.0, 0.8333, 0.2502], ["H", 1.0, 0.3333, 0.2502], ["O", 0.3887, 0.6696, 0.6225], ["O", 0.4103, 0.108, 0.8053], ["O", 0.7151, 0.7997, 0.67], ["N", 0.3989, 0.3176, 0.6146], ["O", 0.1571, 0.8341, 0.8259], ["Sm", 0.3259, 0.4844, 0.7118], ["O", 0.0899, 0.404, 0.8077], ["Sm", 0.1839, 0.0737, 0.7085], ["O", 0.6219, 0.9987, 0.9131], ["O", 0.2696, 0.6914, 0.7953], ["N", 0.9141, 0.232, 0.7381], ["O", 0.9972, 0.0379, 0.6177], ["O", 0.7964, 0.5011, 0.7214], ["Sm", 0.8351, 0.0879, 0.8836], ["O", 0.3244, 0.2904, 0.7234], ["O", 0.3651, 0.5122, 0.8584], ["Sm", 0.7584, 0.872, 0.8108], ["Sm", 0.1794, 0.518, 0.6499], ["Sm", 0.7313, 0.2168, 0.9393], ["O", 0.3048, 0.4194, 0.6655], ["O", 0.5488, 0.4384, 0.7896], ["O", 0.0153, 0.6664, 0.7666], ["N", 0.1609, 0.0855, 0.9661], ["Sm", 0.5994, 0.3295, 0.8232], ["O", 0.6329, 0.4132, 0.6642], ["Sm", 0.2517, 0.7126, 0.7474], ["O", 0.0459, 0.5441, 0.8583], ["Sm", 0.3805, 0.8715, 0.9341], ["Sm", 0.5493, 0.3568, 0.7079], ["O", 0.6809, 0.0556, 0.6802], ["Sm", 0.0596, 0.2206, 0.9399], ["O", 0.1556, 0.0979, 0.7566], ["O", 0.238, 0.8965, 0.7207], ["N", 0.2929, 0.5044, 0.7587], ["O", 0.7437, 0.8769, 0.8601], ["N", 0.6147, 0.6456, 0.9099], ["Sm", 0.4846, 0.017, 0.7112], ["Sm", 0.8429, 0.5028, 0.6442], ["O", 0.8076, 0.6714, 0.6208], ["O", 0.945, 0.9097, 0.7206], ["O", 0.4131, 0.2138, 0.8602], ["Sm", 0.5611, 0.8656, 0.6509], ["N", 0.7725, 0.7468, 0.772], ["Sm", 0.0501, 0.5943, 0.8086], ["Sm", 0.5043, 0.7489, 0.8672], ["N", 0.7025, 0.5181, 0.8578], ["N", 0.9523, 0.3224, 0.9131], ["O", 0.8461, 0.1272, 0.9641], ["Sr", 0.5065, 0.1699, 0.6448], ["Sm", 0.3313, 0.5114, 0.8082], ["O", 0.0166, 0.2132, 0.8574], ["O", 0.2594, 0.2709, 0.8048], ["Sm", 0.1787, 0.7821, 0.8702], ["Sm", 0.0639, 0.5533, 0.9378], ["Sm", 0.1798, 0.7984, 0.6793], ["O", 0.3042, 0.9855, 0.9112], ["O", 0.5088, 0.0739, 0.9623], ["Sm", 0.3846, 0.5437, 0.9334], ["Sr", 0.8693, 0.1828, 0.6431], ["O", 0.1536, 0.9822, 0.6604], ["O", 0.6203, 0.3261, 0.9142], ["Sm", 0.2008, 0.0764, 0.8305], ["N", 0.5597, 0.5803, 0.719], ["N", 0.1953, 0.4692, 0.9679], ["N", 0.6663, 0.9949, 0.6095], ["N", 0.7971, 0.3722, 0.7979], ["O", 0.112, 0.328, 0.6211], ["O", 0.3979, 0.9072, 0.6631], ["O", 0.0047, 0.1179, 0.6764], ["O", 0.9421, 0.6947, 0.6731], ["Sm", 0.9253, 0.8686, 0.6492], ["O", 0.724, 0.3032, 0.6169], ["Sm", 0.5104, 0.0937, 0.8789], ["Sm", 0.4272, 0.902, 0.8103], ["O", 0.9923, 0.9827, 0.8081], ["Sm", 0.7127, 0.1744, 0.7647], ["Sm", 0.0093, 0.8751, 0.7682], ["O", 0.922, 0.6341, 0.913], ["Sm", 0.7608, 0.5244, 0.7671], ["N", 0.4131, 0.8862, 0.8577], ["Sm", 0.7896, 0.696, 0.7068], ["Sm", 0.8741, 0.2387, 0.8234], ["Sm", 0.1098, 0.2784, 0.7682], ["Sm", 0.8419, 0.0416, 0.7086], ["O", 0.0527, 0.8823, 0.8815], ["N", 0.1852, 0.5994, 0.6994], ["N", 0.7314, 0.2155, 0.8606], ["Sm", 0.0654, 0.8852, 0.9303], ["O", 0.4027, 0.1515, 0.6873], ["Sr", 0.7286, 0.878, 0.9423], ["N", 0.2717, 0.6489, 0.9102], ["Sr", 0.3866, 0.2061, 0.938], ["Sr", 0.537, 0.5415, 0.6456], ["Sm", 0.7178, 0.5441, 0.9394], ["Sm", 0.1467, 0.422, 0.8766], ["Sm", 0.8191, 0.7381, 0.8777], ["O", 0.2752, 0.3401, 0.9133], ["O", 0.842, 0.749, 0.9637], ["Sm", 0.1993, 0.206, 0.6444], ["O", 0.9345, 0.0084, 0.9189], ["N", 0.8301, 0.4184, 0.9674], ["Sm", 0.9552, 0.4343, 0.7117], ["N", 0.5587, 0.2104, 0.7417], ["O", 0.944, 0.3923, 0.667], ["N", 0.4934, 0.8666, 0.7455], ["O", 0.7035, 0.0401, 0.8022], ["O", 0.5193, 0.7364, 0.8186], ["Sm", 0.5496, 0.6917, 0.7573], ["Sm", 0.3865, 0.2323, 0.7688], ["Sm", 0.8313, 0.4323, 0.88], ["O", 0.0499, 0.5734, 0.6192], ["O", 0.5062, 0.4696, 0.9628], ["N", 0.1726, 0.7826, 0.9588], ["Sm", 0.4899, 0.4246, 0.879]]}, "definitions": "The barrier for holes is the channel's valence edge less the insulator's, and that for electrons is the insulator's conduction edge less the channel's. By our own rule, the glass's valence edge passes over one filled level for every 20 anions, which in oxides usually puts it 0.2 to 0.7 eV under the highest, and with nitrogen can put it further. Its conduction edge passes over up to as many empty levels that are spread over fewer than ten atoms.", "notes_on_the_results": {"caveats": ["Half or more of this design's stacks partly crystallised, so its mean barriers aren't those of a wholly amorphous insulator."]}, "run_times": ["r²SCAN and HSE06 on the channel's crystal in our DFT code (4 atoms): 11 s on 16 vCPUs (Intel Xeon).", "melt, quench and vibrations of the glass with PET-MAD, 6 runs (95 atoms): 736 to 1,253 s each on 4 vCPUs (AMD EPYC, Intel Xeon).", "r²SCAN relaxation of the glass in our DFT code, 6 runs (95 atoms): 220 to 1,102 s each on 16 vCPUs (Intel Xeon).", "levels of the glass in our DFT code, once with HSE06 and twice with dielectric-dependent PBE0, 6 runs (95 atoms): 333 to 635 s each on 16 vCPUs (Intel Xeon).", "melt and quench of the insulator on the channel with PET-MAD, 10 runs (282 atoms): 790 to 1,438 s each on 16 vCPUs (AMD EPYC, Intel Xeon).", "r²SCAN relaxation of the stack in our DFT code, 10 runs (372 atoms): 877 to 1,433 s each on 16 vCPUs (Intel Xeon)."]}